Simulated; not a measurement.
{"formula": "K2LiScBr6", "space_group": "Fm-3m", "property": "spin–orbit splittings at the band edges", "method": {"name": "r²SCAN with spin–orbit coupling", "program": "dft", "known_error": "In our tests on 11 semiconductors with no atom heavier than tellurium, r²SCAN's split-off energies were typically 5% under the measured ones (in Carrier and Wei, arXiv:cond-mat/0403409), while its gaps are usually too narrow, and its spin splittings have had only one test against measurement (Sakano et al., arXiv:1205.3005)."}, "notes": ["The bands, and so the gap, were made self-consistent with spin–orbit coupling, with no atom moved.", "The crystal has an inversion, which with time reversal keeps every level twofold, so no band's spins are split.", "The remaining notes are on the crystal's structure and ground state.", "The gap of a halide in r²SCAN+rVV10 is typically 25 to 35% too narrow, by our tests."], "structure": {"cell": {"a": 10.553}, "sites": [["K", "8c", 0.25, 0.25, 0.25], ["Li", "4a", 0, 0, 0], ["Sc", "4b", 0.5, 0.5, 0.5], ["Br", "24e", 0.2514, 0, 0]], "relaxed_in": "r²SCAN+rVV10", "starting_structure": "a calculated one from the Alexandria database"}, "values": {"r²SCAN_gap_without_the_coupling_eV": 3.37, "r²SCAN_gap_with_the_coupling_eV": 3.27, "valence_top_at": "Γ", "conduction_bottom_at": "Γ", "valence_split_off_energy_eV": 0.28, "valence_spin_splitting_meV": 0, "valence_spin_splitting_coefficient_α_eV_Å": 0, "conduction_split_off_energy_eV": 0.029, "conduction_spin_splitting_meV": 0, "conduction_spin_splitting_coefficient_α_eV_Å": 0}, "ground_state": {"method": "r²SCAN+rVV10", "program": "dft", "energy_above_hull_meV_per_atom": 28, "magnetic_order": "none"}, "notes_on_the_results": {"notes": ["Without the coupling, the valence edge at Γ is a threefold level. With it, the edge there is fourfold, counting spins, and a twofold level lies 278 meV lower, which is the split-off energy.", "Without the coupling, the conduction edge at Γ is a threefold level. With it, the edge there is fourfold, counting spins, and a twofold level lies 29 meV higher, which is the split-off energy.", "The remaining notes are on the crystal's structure and ground state.", "The crystal lies 28 meV per atom above another structure of this formula, one from OQMD in space group P2_1/c."]}, "run_times": {"this_property": ["r²SCAN single point, 2 runs (10 atoms): 8 s (3×3×3 k-mesh) and 10 s (5×5×5 k-mesh) on 4 vCPUs (Intel Xeon).", "r²SCAN single point with band energies, 2 runs (10 atoms, 3×3×3 k-mesh): 8 s (bands at 2 k-points) and 12 s (bands at 20 k-points) on 4 vCPUs (Intel Xeon).", "r²SCAN+SOC single point with band energies (10 atoms, 3×3×3 k-mesh, with a search for the band edges over many further k-points): 7 s on 16 vCPUs (Intel Xeon).", "Together these used 4.4 vCPU-minutes."]}}